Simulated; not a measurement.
{"formula": "ZnInGaO4", "space_group": "R3m", "property": "point defect", "of": {"defect": "B on O's site", "site": ["O", "3a", 0, 0, 0.0977]}, "method": {"name": "DD-RSH-CAM supercell at one k-point, with the atoms relaxed from where r²SCAN left them after a search in PBEsol, and corrected for its size, with r²SCAN's changes of energy in a larger supercell of 175 atoms", "program": "VASP 6.6.1, with our DFT code for the band gap and the permittivities, and pydefect 0.10.1 for the correction", "known_error": "This sort of defect wasn't checked systematically, but donors' levels deeper than 0.1 eV were 0.4 eV from measured ones on average, and anion vacancies' 0.2 eV; those tests had no larger supercell and no relaxation in the hybrid. This method failed a later check on impurities of many sorts, though it would have passed without the cases in Ge. It missed 6 of 24 measured levels, and we allowed at most a fifth. With each missed one put at a band edge, it was off by 19% of the gap on average, and a guess of mid-gap by 28%. That leaves out 82 more, which it hadn't settled or hadn't been run for. Of the 17 in hosts other than Ge it missed 3, and was off by 14%, against that guess's 25%."}, "notes": ["In our tests on nine oxides of Zn, Cd or main-group metals, DD-RSH-CAM's gap was always wider than the measured one, by 0.7 eV on average. So this gap may be too wide, and levels may lie nearer one edge or both than is given.", "The remaining notes are on the crystal's structure and ground state.", "The gap of an oxide of Zn, Cd, In or tetravalent Sn in r²SCAN is often half the real one."], "caution": "Some of these results are doubtful; see the notes after them.", "values": {"host_band_gap_eV": 4.47, "stable_charges": null, "transition_levels": [{"charges": "+3/+1", "above_valence_band_eV": null, "below_conduction_band_eV": null}, {"charges": "+1/0", "above_valence_band_eV": null, "below_conduction_band_eV": null}]}, "structure": {"cell": {"a": 3.311, "c": 25.764}, "sites": [["Zn", "3a", 0, 0, 0], ["In", "3a", 0, 0, 0.2157], ["Ga", "3a", 0, 0, 0.4316], ["O", "3a", 0, 0, 0.0977], ["O", "3a", 0, 0, 0.3553], ["O", "3a", 0, 0, 0.5074], ["O", "3a", 0, 0, 0.9235]], "relaxed_in": "r²SCAN", "starting_structure": "a calculated one from the Materials Project"}, "ground_state": {"method": "r²SCAN", "program": "our DFT code", "energy_above_hull_meV_per_atom": 22, "magnetic_order": "none"}, "notes_on_the_results": {"notes": ["Charges from +3 to −3 were calculated, in a supercell of 63 atoms whose images lie 9.9 Å apart. There, at one mean-value k-point, away from Γ, VASP relaxed 98 defect structures with PBEsol, and then, with r²SCAN, the best at each charge that the defect held. A relaxation stops, often at its first step in the second functional, once it is predicted to gain under 4 meV more in the first or 8 meV in the second, and that gain is counted. One that runs out of steps may have up to 50 meV left. The size correction (after Kumagai and Oba) uses a static permittivity of 9.4 to 13.0 by axis. Each of three sites of O had its own search through the charges. The numbers here are for the site O1, on which the defect costs least in PBEsol at a charge of −3. Of the four sites that O has, only three were calculated.", "VASP then relaxed the perfect cell and five of the defect's structures in DD-RSH-CAM, on the same lattice. The perfect cell's atoms moved by up to 0.02 Å, which gained 0.05 eV, and the defect's structures were given the same moves beforehand. The valence-band top is the perfect cell's highest level, moved by r²SCAN's step from its k-point to the true top. The gap of 4.47 eV is DD-RSH-CAM's by our DFT code on r²SCAN's structure, plus the 0.05 eV by which relaxing widened it at the cell's k-point. DD-RSH-CAM's share of exact exchange falls from 100% at short range to 24% at long range, which is the inverse of the crystal's electronic permittivity, and is half way between at 0.3 Å.", "With r²SCAN, VASP also relaxed the states that are stable or nearly so in a larger supercell, of 175 atoms whose images lie 12.8 Å apart, and corrected them likewise. That changed their energies by +0.16 eV at +3 and +0.16 eV at +1. DD-RSH-CAM wasn't run in that cell, and its energies at those charges are given the same changes.", "As the Fermi level rises through the gap, the defect's charge seems to go from +3 to +1, then 0. (+3/+1) isn't settled: at a charge of +2, no state was found that holds its electron, but with a calculated band mass of 0.23 free-electron masses that would be bound too tightly for a hydrogen-like model. Whatever that state's energy, the charges +3 and +1 cross 4.10 eV above the valence-band top and 0.37 eV below the conduction-band bottom. The charge of +1 may not be stable at all, since the state at a charge of +2 may lie lower. (+1/0) is shallow: no deeper state of its electron was found, and a hydrogen-like model with a calculated band mass of 0.23 free-electron masses binds it by roughly 0.029 eV. No negative state was found to be stable in the gap (though the crossing (+1/−1) lies only 0.16 eV inside the conduction band).", "Counting from the valence-band top, the study from r²SCAN's energies, in HSE06's gap of 3.0 eV, has (+3/+2) not settled; (+2/+1) not settled; (+1/0) not settled. Not all of that study's levels are settled.", "At a charge of +1, it has 2 O at 1.36 Å and 1 Ga at 2.06 Å, where O had 3 Ga at 1.91 Å (of which 2 Ga are now 2.59 to 3.08 Å away), and lies 1.8 Å off the site, and one In atom has moved 0.9 Å away from the defect's site. At a charge of +3, it has 3 O at 1.37 to 1.40 Å, where O had 3 Ga at 1.91 Å (of which 3 Ga are now 2.73 to 2.86 Å away), and lies 2.0 Å off the site, and one Zn atom has moved 1.9 Å away from the defect's site.", "At a charge of −1 it can rearrange, but the best such structure that was found misses being stable by 0.34 eV where it comes nearest: it has 1 O at 1.56 Å and 3 Ga at 1.92 to 2.10 Å, where O had 3 Ga at 1.91 Å, and lies 0.8 Å off the site.", "In DD-RSH-CAM some of the charge is in a band at a charge of +2, so that state is left out.", "The defect's own relaxation in DD-RSH-CAM gained 0.15 eV at +3, 0.15 eV at +1, 0.07 eV at 0 and 0.07 eV at −1.", "The levels on the other sites are only for information, and are from r²SCAN's energies in the first supercell, counted from HSE06's valence-band top. On O4 it costs 0.83 eV less in mid-gap, and has (+3/+2) not settled; (+2/+1) not settled; (+1/0) not settled. On O2 it costs 0.06 eV more in mid-gap, and has (+3/+2) not settled; (+2/+1) not settled; (+1/0) not settled. So a lower state on another site may have been missed.", "These further numbers aren't settled. A state at a charge of +2 isn't counted, since some of the charge is in a band. If it is counted, then by DD-RSH-CAM's own states, at +3, +2, +1, 0 and −1, (+3/+2) lies 0.47 eV below the conduction-band bottom, and (+2/+1) lies 0.28 eV below the conduction-band bottom. The energy of so spread an electron depends on the cell. At its one k-point, the perfect crystal's lowest empty level lies 0.99 eV above the conduction-band bottom, and the electron gains up to 0.48 eV by exchange with itself.", "No charge more positive than +3 was calculated, though it may reach one, so a level may be missing. At a charge of +3 it has moved so far that it is really an interstitial beside a vacancy. Only the nearest neighbours are listed, so longer bonds may be left out. An element's sites are numbered in the order in which the structure lists them.", "This defect has settled charges or levels only in r²SCAN, so no other functional confirms them."]}, "run_times": {"this_property": ["Our DFT code, r²SCAN DFPT permittivity and Born charges with their ground state (7 atoms, 256 k-points, further k-points of its own for the field's response): 12 s on 16 vCPUs (AMD EPYC).", "Our DFT code, RPA@r²SCAN dielectric matrix at one q-point with its ground state (7 atoms, 16 k-points, 732 empty bands, 150 eV screening cutoff): 9 s on 4 vCPUs (AMD EPYC).", "Our DFT code, DD-RSH-CAM single point (7 atoms, 121 k-points): 15 s on 16 vCPUs (AMD EPYC).", "Our DFT code, DD-RSH-CAM's screened stand-in single point with band energies (7 atoms, 121 k-points, bands at 3 k-points): 36 s on 16 vCPUs (AMD EPYC).", "Our DFT code, r²SCAN single point (7 atoms, 121 k-points): 4 s on 4 vCPUs (AMD EPYC).", "Our DFT code, HSE06 single point with band energies (7 atoms, 121 k-points, bands at 3 k-points): 31 s on 16 vCPUs (AMD EPYC).", "Our DFT code, r²SCAN single point with band energies (7 atoms, 432 k-points, bands at 4 k-points): 5 s on 4 vCPUs (AMD EPYC).", "Our DFT code, r²SCAN DFPT Γ-point phonons, permittivity and Born charges with their ground state (7 atoms, 256 k-points, further k-points of its own for the field's response): 15 s on 16 vCPUs (AMD EPYC).", "pydefect, finite-size charge corrections, 109 runs: 2 to 3 s each on 4 vCPUs (AMD EPYC), summing to 4.6 min.", "Its runs, timed or not, include those on the perfect crystal, and the semilocal search for the defect's structures."]}}